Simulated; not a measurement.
{"material": "amorphous Al₀.₇Y₀.₃O₀.₉₁N₀.₃₉ on 4H-SiC", "family": "amorphous insulators on GaN and silicon carbide", "design": {"channel": "4H-SiC", "host": "Al", "guest": "Y", "share": 0.3, "nitrogen": 0.3}, "what": "one cell of amorphous Al₀.₇Y₀.₃O₀.₉₁N₀.₃₉", "formula": "Al37Y16N21O48", "method": "Quenched from the melt with the learned potential PET-MAD, which also gave the vibrations, and relaxed with its cell in r²SCAN (our DFT code). The gap with vibrations is from one snapshot, so its difference from the gap at rest is noisy. A gap is at Γ. It passes over one filled level for every 20 anions, and up to as many empty ones that are spread over fewer than ten atoms. The optical permittivity is from r²SCAN in VASP.", "check_against_measurements": {"summary": "Barriers for holes were compared with 18 photoemission values from three groups, mostly of simple oxides on GaN. A change of insulator within one group's values was 0.63 eV off, against 1.03 eV for predicting no change, but among the metal oxides alone it was hardly better than predicting no change. Barriers for electrons failed the same check (1.6 eV off, no better than no change), and oxynitrides, the interface's own dipole and the other properties are unchecked.", "properties": {"barrier for holes": {"bar": "missed, with an error in a change of 0.63 eV, where 0.5 was allowed and predicting no change gives 1.03", "least_change_taken_as_resolved": "0.65 eV"}}, "failed": {"barrier for electrons": "an error in a change of 1.63 eV, against a bar of 0.50 and 1.60 for predicting no change"}}, "known_limit": "Against 12 measured cases on GaN and SiC, ten of this method's conduction edges were within about 0.8 eV, as often high as low. MgO's was about 3 eV too low, and that of an oxide of Al and Ti 1.5 eV too high. So a change in the barrier for electrons between insulators was no better than predicting none.", "caveats": ["By our own rule, a cell is partly crystallised if its cations' strongest Bragg peak is over half a perfect crystal's. Glassy ones have 0.15 to 0.4 of it, and some lie between.", "The hybrid's gaps of these glasses can miss those of real films by about 2 eV either way. Silica's is 9.9 eV against a measured 8.9 (Afanas'ev and Stesmans, 2000), and MgO's barriers on GaN are 2.3 eV for holes and 0.1 for electrons, against a measured 1.2 and 2.8 (Supardan and colleagues, 2019)."], "quench_ps": 14.1, "partly_crystallised": false, "gap_ev": {"r2scan": 3.448, "hse06": 4.256, "dielectric_dependent_pbe0": 5.225, "dielectric_dependent_pbe0_with_vibrations": 5.107}, "cations": {"Al": {"anions_around": 4.054, "median_bond_angstrom": 1.815}, "Y": {"anions_around": 6.312, "median_bond_angstrom": 2.362}}, "largest_force_left_ev_angstrom": 0.043, "structure_from_learned_potential": {"lattice_angstrom": [[11.64, 0.0, 0.0], [0.0, 11.64, 0.0], [0.0, 0.0, 11.64]], "sites_fractional": [["Al", 0.9959, 0.686, 0.3903], ["O", 0.2201, 0.9787, 0.2127], ["O", 0.3939, 0.3187, 0.4449], ["O", 0.9639, 0.9565, 0.5873], ["Al", 0.6871, 0.775, 0.6506], ["Al", 0.9651, 0.0766, 0.479], ["O", 0.9016, 0.572, 0.7835], ["Y", 0.7134, 0.0234, 0.8036], ["Al", 0.3156, 0.0846, 0.1718], ["Al", 0.1819, 0.2416, 0.2861], ["Al", 0.923, 0.6923, 0.1633], ["O", 0.1299, 0.9372, 0.9986], ["N", 0.9749, 0.6689, 0.013], ["O", 0.0564, 0.4915, 0.6072], ["Y", 0.6435, 0.9925, 0.423], ["Al", 0.9027, 0.5718, 0.6282], ["Al", 0.4152, 0.5392, 0.1515], ["N", 0.2175, 0.1575, 0.4116], ["Al", 0.3477, 0.2513, 0.7457], ["Al", 0.0835, 0.2007, 0.6769], ["N", 0.0924, 0.7648, 0.1991], ["Y", 0.2135, 0.9645, 0.4069], ["N", 0.2105, 0.8788, 0.5895], ["N", 0.9457, 0.572, 0.2847], ["N", 0.5311, 0.6195, 0.082], ["Y", 0.7854, 0.2198, 0.5892], ["O", 0.6557, 0.4512, 0.7788], ["Y", 0.4088, 0.503, 0.4112], ["O", 0.7457, 0.6324, 0.6234], ["N", 0.9622, 0.6981, 0.5502], ["Y", 0.451, 0.7743, 0.9647], ["O", 0.4271, 0.6223, 0.8471], ["O", 0.3142, 0.8154, 0.333], ["Al", 0.4803, 0.6477, 0.5898], ["O", 0.1424, 0.5352, 0.109], ["O", 0.0397, 0.3072, 0.7806], ["O", 0.1445, 0.6639, 0.4092], ["O", 0.6131, 0.2828, 0.6233], ["O", 0.0811, 0.8285, 0.7914], ["Al", 0.6672, 0.852, 0.1655], ["Al", 0.5378, 0.1576, 0.5894], ["O", 0.902, 0.8151, 0.3607], ["N", 0.8238, 0.0972, 0.4021], ["Y", 0.9984, 0.3762, 0.4666], ["Al", 0.0563, 0.4706, 0.2128], ["Al", 0.7801, 0.4953, 0.8479], ["Y", 0.7031, 0.7182, 0.3721], ["Al", 0.6979, 0.5117, 0.5426], ["Al", 0.4541, 0.8132, 0.3792], ["Y", 0.3877, 0.9222, 0.6512], ["N", 0.5436, 0.5042, 0.5686], ["O", 0.5109, 0.6845, 0.4369], ["O", 0.3552, 0.477, 0.0155], ["O", 0.4555, 0.9299, 0.474], ["Al", 0.1281, 0.6816, 0.0666], ["O", 0.759, 0.0351, 0.9878], ["N", 0.9706, 0.1641, 0.9679], ["Al", 0.3088, 0.2175, 0.5193], ["Al", 0.8388, 0.3468, 0.076], ["O", 0.5472, 0.0743, 0.8737], ["O", 0.5736, 0.8938, 0.0572], ["O", 0.9573, 0.9851, 0.155], ["O", 0.4376, 0.1524, 0.2314], ["Al", 0.6894, 0.6053, 0.0908], ["Al", 0.4907, 0.2495, 0.3357], ["O", 0.6535, 0.0628, 0.6202], ["Al", 0.2225, 0.7076, 0.2874], ["Al", 0.7852, 0.214, 0.2977], ["N", 0.3412, 0.9164, 0.846], ["O", 0.5333, 0.7681, 0.6658], ["O", 0.1188, 0.3766, 0.3166], ["O", 0.7594, 0.8367, 0.7724], ["Y", 0.1662, 0.6837, 0.5995], ["O", 0.742, 0.9679, 0.2349], ["Y", 0.1422, 0.1214, 0.9561], ["O", 0.2179, 0.2943, 0.654], ["Al", 0.88, 0.0864, 0.062], ["Al", 0.291, 0.5779, 0.9053], ["N", 0.7638, 0.7234, 0.1718], ["Y", 0.0243, 0.4826, 0.9522], ["Y", 0.5934, 0.0902, 0.0648], ["O", 0.314, 0.1897, 0.8785], ["O", 0.1157, 0.0729, 0.745], ["Al", 0.5498, 0.402, 0.6837], ["O", 0.5471, 0.1534, 0.4404], ["Al", 0.0988, 0.9173, 0.1472], ["Al", 0.1322, 0.42, 0.7187], ["O", 0.3341, 0.6156, 0.566], ["Al", 0.8117, 0.4777, 0.289], ["N", 0.7362, 0.4541, 0.1508], ["Al", 0.8878, 0.8363, 0.5229], ["O", 0.5768, 0.8403, 0.2931], ["N", 0.732, 0.8442, 0.5168], ["N", 0.2519, 0.7189, 0.977], ["O", 0.324, 0.5993, 0.2568], ["Al", 0.0944, 0.9368, 0.6781], ["O", 0.6396, 0.2582, 0.2742], ["O", 0.3938, 0.0667, 0.0437], ["Al", 0.6041, 0.3682, 0.1716], ["O", 0.8322, 0.4357, 0.5749], ["O", 0.8158, 0.2043, 0.1464], ["O", 0.4352, 0.369, 0.7754], ["N", 0.174, 0.516, 0.8265], ["Y", 0.535, 0.4937, 0.9204], ["N", 0.8512, 0.3797, 0.9226], ["O", 0.5636, 0.298, 0.0393], ["N", 0.4624, 0.4052, 0.2337], ["Al", 0.889, 0.9672, 0.2951], ["O", 0.8531, 0.3413, 0.3483], ["O", 0.0291, 0.9963, 0.3689], ["Al", 0.2047, 0.8492, 0.8962], ["O", 0.9751, 0.3897, 0.1193], ["Y", 0.9106, 0.749, 0.8548], ["O", 0.8259, 0.1718, 0.7592], ["Al", 0.9101, 0.2505, 0.8575], ["O", 0.7171, 0.5973, 0.94], ["Y", 0.3728, 0.2954, 0.0673], ["Al", 0.3986, 0.0534, 0.8939], ["N", 0.2173, 0.2077, 0.1391], ["O", 0.718, 0.5346, 0.3934], ["N", 0.3903, 0.1422, 0.6384], ["N", 0.9889, 0.2102, 0.5558]]}, "structure_after_r2scan": {"lattice_angstrom": [[11.472, 0.21, -0.277], [0.21, 11.586, 0.031], [-0.277, 0.031, 11.693]], "sites_fractional": [["Al", 0.9937, 0.6815, 0.3957], ["O", 0.2221, 0.9884, 0.2054], ["O", 0.374, 0.3112, 0.4293], ["O", 0.968, 0.9538, 0.5894], ["Al", 0.6856, 0.7829, 0.6407], ["Al", 0.9696, 0.0714, 0.4798], ["O", 0.8905, 0.5715, 0.7761], ["Y", 0.714, 0.0289, 0.7975], ["Al", 0.3282, 0.0881, 0.1801], ["Al", 0.2127, 0.2635, 0.2911], ["Al", 0.9225, 0.6948, 0.1589], ["O", 0.122, 0.9327, 0.9957], ["N", 0.9677, 0.6708, 0.0062], ["O", 0.0434, 0.4781, 0.5977], ["Y", 0.6307, 0.0001, 0.4147], ["Al", 0.8996, 0.5632, 0.6208], ["Al", 0.4105, 0.5343, 0.1529], ["N", 0.1806, 0.182, 0.4196], ["Al", 0.3458, 0.2516, 0.7454], ["Al", 0.0759, 0.2011, 0.6866], ["N", 0.089, 0.7647, 0.1921], ["Y", 0.2271, 0.9771, 0.4073], ["N", 0.2222, 0.8878, 0.5877], ["N", 0.9478, 0.5724, 0.2837], ["N", 0.526, 0.6133, 0.0891], ["Y", 0.785, 0.2386, 0.5764], ["O", 0.6471, 0.4675, 0.7757], ["Y", 0.3912, 0.4997, 0.4091], ["O", 0.7364, 0.6374, 0.5968], ["N", 0.9606, 0.6949, 0.5531], ["Y", 0.4527, 0.7679, 0.9709], ["O", 0.4212, 0.6234, 0.8466], ["O", 0.3093, 0.8167, 0.3298], ["Al", 0.4827, 0.6403, 0.5859], ["O", 0.1408, 0.5356, 0.1031], ["O", 0.036, 0.3114, 0.7862], ["O", 0.1457, 0.6693, 0.4118], ["O", 0.6176, 0.2605, 0.6693], ["O", 0.0944, 0.8267, 0.7815], ["Al", 0.6634, 0.8495, 0.1679], ["Al", 0.5358, 0.156, 0.6014], ["O", 0.9003, 0.8141, 0.3627], ["N", 0.827, 0.09, 0.3965], ["Y", 0.0277, 0.3491, 0.4564], ["Al", 0.0623, 0.4773, 0.212], ["Al", 0.7741, 0.5042, 0.8485], ["Y", 0.7062, 0.7159, 0.3772], ["Al", 0.689, 0.5085, 0.5321], ["Al", 0.4524, 0.8133, 0.3782], ["Y", 0.4084, 0.9302, 0.6545], ["N", 0.5379, 0.4866, 0.5608], ["O", 0.5106, 0.6821, 0.4379], ["O", 0.3515, 0.4787, 0.0125], ["O", 0.446, 0.9354, 0.4668], ["Al", 0.1251, 0.6832, 0.061], ["O", 0.7715, 0.0341, 0.98], ["N", 0.9773, 0.1677, 0.9684], ["Al", 0.2926, 0.2255, 0.521], ["Al", 0.8406, 0.3478, 0.0762], ["O", 0.5513, 0.0777, 0.8792], ["O", 0.5735, 0.8939, 0.0526], ["O", 0.9583, 0.9865, 0.159], ["O", 0.4349, 0.1185, 0.2863], ["Al", 0.6863, 0.6019, 0.0963], ["Al", 0.4948, 0.2493, 0.339], ["O", 0.6032, 0.0224, 0.6351], ["Al", 0.2166, 0.7102, 0.2884], ["Al", 0.7909, 0.2078, 0.2926], ["N", 0.3428, 0.9209, 0.8559], ["O", 0.5332, 0.7638, 0.6609], ["O", 0.1476, 0.4005, 0.3175], ["O", 0.7657, 0.8379, 0.7629], ["Y", 0.1724, 0.6957, 0.6024], ["O", 0.7356, 0.9719, 0.2254], ["Y", 0.148, 0.1142, 0.9563], ["O", 0.2083, 0.2985, 0.6573], ["Al", 0.89, 0.0883, 0.059], ["Al", 0.2865, 0.5816, 0.9024], ["N", 0.7614, 0.7197, 0.1752], ["Y", 0.0226, 0.4793, 0.9527], ["Y", 0.6172, 0.089, 0.0675], ["O", 0.3154, 0.1895, 0.8778], ["O", 0.1185, 0.0727, 0.7539], ["Al", 0.5497, 0.3948, 0.6877], ["O", 0.5822, 0.1863, 0.4624], ["Al", 0.1007, 0.9177, 0.1464], ["Al", 0.1223, 0.4229, 0.719], ["O", 0.3339, 0.6118, 0.5651], ["Al", 0.8181, 0.4737, 0.2897], ["N", 0.7356, 0.4482, 0.1533], ["Al", 0.8883, 0.8392, 0.5228], ["O", 0.5731, 0.8413, 0.2931], ["N", 0.7299, 0.8548, 0.5103], ["N", 0.2507, 0.7189, 0.9787], ["O", 0.3193, 0.5995, 0.2539], ["Al", 0.1051, 0.9414, 0.6765], ["O", 0.6383, 0.2376, 0.2611], ["O", 0.4112, 0.083, 0.0564], ["Al", 0.6038, 0.3634, 0.1719], ["O", 0.8188, 0.428, 0.5792], ["O", 0.8193, 0.2031, 0.1413], ["O", 0.4313, 0.3696, 0.7757], ["N", 0.1636, 0.5251, 0.8224], ["Y", 0.5345, 0.4894, 0.9226], ["N", 0.8456, 0.3817, 0.9232], ["O", 0.5631, 0.3014, 0.0367], ["N", 0.4638, 0.3973, 0.2382], ["Al", 0.8895, 0.9652, 0.2957], ["O", 0.8616, 0.3329, 0.3491], ["O", 0.0359, 0.9853, 0.375], ["Al", 0.2074, 0.8506, 0.8971], ["O", 0.9781, 0.3901, 0.1247], ["Y", 0.9244, 0.7495, 0.8384], ["O", 0.8294, 0.1719, 0.7506], ["Al", 0.9054, 0.2525, 0.8557], ["O", 0.7057, 0.595, 0.9467], ["Y", 0.3704, 0.2944, 0.0437], ["Al", 0.4073, 0.052, 0.9073], ["N", 0.2372, 0.2207, 0.1462], ["O", 0.7172, 0.5277, 0.3864], ["N", 0.383, 0.1488, 0.632], ["N", 0.9816, 0.2031, 0.562]]}, "run_times": ["r²SCAN and HSE06 on the channel's crystal in our DFT code (8 atoms): 8 s on 16 vCPUs (Intel Xeon).", "melt, quench and vibrations of the glass with PET-MAD, 6 runs (122 atoms): 3,334 to 5,099 s each on 4 vCPUs (AMD EPYC).", "r²SCAN relaxation of the glass in our DFT code, 6 runs (122 atoms): 118 to 398 s each on 16 vCPUs (AMD EPYC, Intel Xeon).", "levels of the glass in our DFT code, once with HSE06 and twice with dielectric-dependent PBE0, 6 runs (122 atoms): 185 to 794 s each on 16 vCPUs (AMD EPYC, Intel Xeon).", "melt and quench of the insulator on the channel with PET-MAD, 10 runs (294 atoms): 912 to 1,778 s each on 16 vCPUs (AMD EPYC, Intel Xeon).", "r²SCAN relaxation of the stack in our DFT code, 10 runs (390 atoms): 151 to 631 s each on 16 vCPUs (AMD EPYC, Intel Xeon)."]}